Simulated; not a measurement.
{"formula": "TlSmP2Se6", "space_group": "P2_1", "property": "piezoelectric response", "method": {"name": "r²SCAN+rVV10, from the Berry phases and stresses of strained cells, the Born charges and the vibrations at Γ, at 0 K, with the response to a field in r²SCAN", "program": "our DFT code", "known_error": "In our tests of r²SCAN on three crystals like wurtzite, d₃₃ was 2 to 20% from the measured one, and a soft crystal's coefficients, or those whose electrons' and atoms' parts largely cancel, can be much further off; none of those tests used our PAW files with 4f in the core."}, "notes": ["The coefficients are the independent ones of one domain, in Voigt's notation, with x along a and y in the plane of a and b. e is for a held strain, and d for a free crystal. Both change sign in the inverted crystal.", "The values leave out spin–orbit coupling.", "The remaining notes are on the crystal's structure and ground state.", "Sm is calculated as trivalent, with its 4f electrons held in the core, so their moment and levels are left out. Its PAW file is pslibrary's, regenerated with an added f projector that was set by agreement with VASP.", "Sm's empty 4f level may really lie below the conduction band, and narrow the gap.", "The gap in r²SCAN+rVV10 is typically 20 to 30% too narrow, by our tests.", "The ground state's values with spin–orbit coupling are our DFT code's without it, plus the changes that VASP finds in r²SCAN, since our DFT code can't add it with our PAW files that hold 4f electrons in the core."], "structure": {"cell": {"a": 6.797, "b": 7.61, "c": 10.147, "beta": 90.78}, "sites": [["Tl", "2a", 0.1865, 0, 0.4923], ["Sm", "2a", 0.2876, 0.7809, 0.9979], ["P", "2a", 0.1874, 0.2876, 0.8211], ["P", "2a", 0.3104, 0.5066, 0.6991], ["Se", "2a", 0.0889, 0.6926, 0.2617], ["Se", "2a", 0.0969, 0.7151, 0.7275], ["Se", "2a", 0.1347, 0.4085, 0.0168], ["Se", "2a", 0.3487, 0.411, 0.5035], ["Se", "2a", 0.4242, 0.0887, 0.8231], ["Se", "2a", 0.4275, 0.0887, 0.1805]], "relaxed_in": "r²SCAN+rVV10", "starting_structure": "a calculated one from the Materials Project"}, "values": {"largest_longitudinal_e_C_per_m2": 0.15, "largest_longitudinal_d_pC_per_N": 3.8, "largest_shear_d_pC_per_N": 5.9, "size_of_hydrostatic_d_pC_per_N": 2.2, "largest_longitudinal_g_mV_m_per_N": 35.5, "largest_thickness_coupling_k2_percent": 0.4, "largest_shear_thickness_coupling_k2_percent": 0.5, "largest_clamped_film_e31f_C_per_m2": 0.11, "largest_harvesting_figure_GPa": 0.11, "e_C_per_m2": {"e14": 0.07, "e16": -0.07, "e21": -0.09, "e22": -0.07, "e23": -0.02, "e25": 0.07, "e34": -0.06, "e36": -0.01}, "d_pC_per_N": {"d14": 3.8, "d16": -4.5, "d21": -1.6, "d22": -1.6, "d23": 0.9, "d25": 5.4, "d34": -3.0, "d36": -0.1}, "elastic_constants_GPa": {"C11": 54.8, "C12": 21.7, "C13": 19.6, "C22": 45.8, "C23": 22.9, "C33": 37.7, "C44": 21.3, "C55": 14.2, "C66": 17.7, "C15": 1.2, "C25": 2.0, "C35": 1.9, "C46": 2.3}}, "ground_state": {"method": "r²SCAN+rVV10", "program": "our DFT code", "energy_above_hull_meV_per_atom": 0, "magnetic_order_without_4f_moments": "none"}, "notes_on_the_results": {"notes": ["The longitudinal e is largest in size along (x, y, z) = (−0.63, −0.63, 0.44), at +0.15 C/m². Of that, −0.04 comes from the electrons with the atoms held, and +0.19 from the atoms' shifts, to which the vibration at 66 cm⁻¹ (83% Se and 11% Tl, by kinetic energy) gives +0.12.", "A plate's most nearly longitudinal thickness vibration has a coupling k² of up to 0.4%, with the plate's normal along (x, y, z) = (−0.58, 0.66, 0.48). Along it, the static permittivity with the cell held is 12.0, and the stiffness against stretching is 50 GPa. A shear thickness vibration's k² is up to 0.5%, with the normal along (x, y, z) = (−0.75, 0.00, 0.66). Its motion is along (x, y, z) = (0.00, 1.00, 0.00), with an e of 0.10 C/m² in size and a stiffness at zero field of 17.0 GPa. The static permittivity along that normal is 12.2.", "In a film that its substrate holds in the plane, the transverse coefficient e₃₁,f, which is the charge on its faces for a stretch in the plane, is up to 0.11 C/m² in size, with the film's normal along b. With that normal, e₃₁,f is −0.11 C/m² for a stretch along (x, y, z) = (0.85, 0.00, −0.53), against +0.06 for one across that. Of the −0.11, +0.04 comes from the electrons with the atoms held, and −0.15 from the atoms' shifts, to which the vibration at 34 cm⁻¹ (76% Tl and 20% Se, by kinetic energy) gives −0.10. The harvesting figure e₃₁,f²/ε is up to 0.11 GPa, with the normal along b, where the film's relative permittivity is 11.6.", "In size, the largest longitudinal d is 3.8 pC/N, along (x, y, z) = (−0.64, −0.64, 0.43). The largest voltage coefficient g of a plate with electrodes on its faces, which is d over the free crystal's permittivity, both along its normal, is 35.5 mV m/N, along (x, y, z) = (−0.63, −0.63, 0.44). The largest shear coefficient of any cut is 5.9 pC/N in size, with the field along b, and the shear in the plane normal to the field. The hydrostatic coefficient, which is the polarisation that an equal pressure on all sides gives, is 2.2 pC/N in size. For a field along the polar axis, in whichever sense gives the larger result, the least of the three principal strain coefficients is −2.7 pC/N."]}, "run_times": {"this_property": ["Our DFT code, r²SCAN+rVV10 finite-difference Γ-point phonons with their ground state (20 atoms, 36 k-points): 86 min on 16 vCPUs (Intel Xeon).", "Our DFT code, r²SCAN DFPT permittivity and Born charges with their ground state (20 atoms, 36 k-points, 4×4×4 k-mesh for the field's response in a reduced basis): 6.9 min on 16 vCPUs (Intel Xeon).", "Our DFT code, r²SCAN+rVV10 single point with Berry-phase polarisation, 9 runs (20 atoms, 100 k-points): 44 s to 1.8 min each on 16 vCPUs (Intel Xeon), summing to 10 min.", "Together these used 28 vCPU-hours."]}}